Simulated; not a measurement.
{"formula": "Ni3TeO6", "space_group": "R3", "property": "an insulator's band gap by Slater's half-occupation idea, a semilocal stand-in for GW", "method": {"name": "the DFT-1/2 method, starting from the crystal as relaxed in r²SCAN+U (U = 2.4 eV on Ni)", "program": "VASP 6.6.1; Quantum ESPRESSO 7.5 for the free atoms' tabulated potentials", "run_in": "PBEsol-1/2", "in_general": "Ferreira, Marques and Teles's method (2008) adds to PBEsol the change in an atom's potential on losing half an electron, cut off to give the widest gap. It is self-consistent, without spin–orbit coupling. Against Tran and Blaha's measured gaps (2017), ours average 0.3 eV too wide for 32 semiconductors (at worst 1.0), and too narrow for five wide-gap oxides (0.5), seven wide-gap halides (1.0), and copper(I) oxide and halides (0.9). Quantum ESPRESSO's atomic code gives that change in the potential, and VASP the levels. Our own scripts trim the change, add it to the PAW data, choose the shells and radii, and find the band edges.", "caveats": ["The method is poor for magnets. In our tests the gaps of Fe₂O₃, MnO and NiO lay 0.6, 1.6 and 3.3 eV under the measured ones, Cr₂O₃'s wasn't widened, and CoO's and EuO's stayed closed. Both spins have the same correction here, but Doumont, Tran and Blaha (2019) did little better on the first five with one that depends on the spin. It can also err the other way: ferromagnetic GdN got a least direct gap of 1.9 eV, for a measured optical gap of 0.9 (Trodahl et al., 2007).", "Its base functional and its rule for d shells were kept here partly because the alternatives overshot measured gaps further, and this crystal may have been among those compared."]}, "notes": ["In plain PBEsol, the valence top's projection on the atoms' orbitals is 72% Ni d and 27% O p. Half an electron was taken from each of Ni 3d and O 2p.", "The method is poor for magnets. In our tests the gaps of Fe₂O₃, MnO and NiO lay 0.6, 1.6 and 3.3 eV under the measured ones, Cr₂O₃'s wasn't widened, and CoO's and EuO's stayed closed. Both spins have the same correction here, but Doumont, Tran and Blaha (2019) did little better on the first five with one that depends on the spin. It can also err the other way: ferromagnetic GdN got a least direct gap of 1.9 eV, for a measured optical gap of 0.9 (Trodahl et al., 2007)."], "caution": "Some of these results are doubtful; see the notes after them.", "values": {"band_gap_in_PBEsol-1/2_in_eV": 1.03, "excess_of_the_least_direct_gap_over_the_band_gap_in_PBEsol-1/2_in_eV": 0.03}, "structure": {"cell": {"a": 5.117, "c": 13.805}, "sites": [["Ni", "3a", 0, 0, 0], ["Ni", "3a", 0, 0, 0.2026], ["Ni", "3a", 0, 0, 0.4933], ["Te", "3a", 0, 0, 0.694], ["O", "9b", 0.0309, 0.6916, 0.7641], ["O", "9b", 0.0406, 0.3706, 0.2694]], "relaxed_in": "r²SCAN+U (U = 2.4 eV on Ni)", "starting_structure": "a measured one from the Crystallography Open Database"}, "notes_on_the_results": {"notes": ["Band gap in PBEsol-1/2, by VASP, on the structure and in the magnetic order that r²SCAN+U gave: 1.03 eV, indirect. The least direct gap is 1.06 eV. That is in the zone of the magnetic cell, which is twice as large as the crystal's primitive cell and folds its bands.", "The radii were scanned on a coarser k-mesh, where plain PBEsol gives a gap of 0.90 eV. Each shell was scanned with the other kept shells corrected. With Ni 3d's potential cut off at 0.62, 0.73 and 0.85 Å, the gap is 1.05, 1.06 and 1.06 eV, against 0.82 without it, so 0.74 Å was taken, at the peak of a curve through those. With O 2p's potential cut off at 1.03, 1.21 and 1.41 Å, the gap is 1.05, 1.06 and 1.01 eV, against 0.73 without it, so 1.16 Å was taken, at the peak of a curve through those.", "With the correction, the projection is 90% Ni d at the valence top, and 81% Ni d and 12% O p at the conduction bottom. Both edges have much Ni d in them. The correction lowers all of a shell's orbitals alike, so the method is unreliable for such a gap.", "Band gap in r²SCAN+U itself, by our DFT code in the ground state: 2.37 eV, indirect.", "Moments within atomic spheres in PBEsol-1/2: Ni 1.58 μB (r²SCAN+U has 1.69)."], "on_the_method": {"caveats": ["With the correction, the projection is 90% Ni d at the valence top, and 81% Ni d and 12% O p at the conduction bottom. Both edges have much Ni d in them. The correction lowers all of a shell's orbitals alike, so the method is unreliable for such a gap."]}}, "run_times": {"this_calculation": ["VASP, PBEsol-1/2 ground state and band-edge search, with the coarser runs that choose the correction (20 atoms, 49 k-points, spin-polarised): 33 min on 16 vCPUs (AMD EPYC)."]}}